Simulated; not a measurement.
{"formula": "HfZr2InB", "space_group": "P4/mmm", "property": "optical response and colour of a metal", "method": {"name": "r²SCAN", "program": "dft", "known_error": "In our tests on 21 metals, its reflectance near 633 nm missed the measured one by 4 percentage points in the median, but by 19 to 28 in copper, TiN and AuAl₂, and in an earlier test by 38 in VN."}, "notes": ["The spectrum is that of independent particles, without local fields or spin–orbit coupling. The free electrons' damping isn't calculated, but taken as 0.1 eV. The transitions between bands are smeared by 0.1 eV, and their lifetimes, which would smooth peaks and dips, are left out.", "A reflectance is a flat surface's at normal incidence, and the colour is that of its mirror reflection in daylight. They and ε are means over polarisations. The film is free-standing and has that mean ε, and the sunlight is AM1.5G. The sphere is far smaller than the wavelength, and a value for a range is a mean over photon energy.", "The lowest plasmon is taken as the first energy at which ε₁ rises through zero with an ε₂ under 2, or under 5 if that zero is sharp. The strongest peak of energy loss can lie far higher."], "values": {"unscreened_plasma_energy_of_free_electrons_eV": 3.49, "polarisation_of_plasmon_and_onset": "none, as they are those of the mean ε", "lowest_plasmon_eV": 0.71, "interband_onset_eV": null, "width_of_clear_window_above_plasmon_eV": 0.03, "reflectance_percent": {"450 nm": 63, "550 nm": 49, "633 nm": 48, "650 nm": 48}, "permittivity_at_633_nm": {"ε1": 16, "ε2": 18}, "interband_ε2": {"0.5 eV": 0.27, "0.75 eV": 1.1, "1 eV": 3.9, "1.25 eV": 9.6, "1.5 eV": 14, "2 eV": 18, "3 eV": 21, "5 eV": 7.6}, "colour_CIELAB": {"L*": 76, "a*": 3, "b*": -11, "C*": 12}, "sunlight_absorbed_by_an_opaque_piece_percent": 52, "daylight_through_a_10_nm_film_percent": 20, "width_of_hyperbolic_range_eV": 0.0, "absorption_of_a_small_sphere_in_water_um2_per_um3": {"400 to 700 nm": 7.6, "700 to 1350 nm": 2.6}, "mean_interband_ε2_from_800_to_2500_nm": 5.7}, "structure": {"cell": {"a": 4.653, "c": 4.595}, "sites": [["Hf", "1a", 0, 0, 0], ["Zr", "2e", 0, 0.5, 0.5], ["In", "1c", 0.5, 0.5, 0], ["B", "1b", 0, 0, 0.5]], "relaxed_in": "r²SCAN", "starting_structure": "a calculated one from the Alexandria database"}, "ground_state": {"method": "r²SCAN", "program": "dft", "energy_above_hull_meV_per_atom": 45, "magnetic_order": "none"}, "notes_on_the_results": {"notes": ["The free electrons' plasma energy is 3.49 eV (3.5 across c and 3.6 along c). With the transitions between bands, the lowest plasmon lies at 0.71 eV, where the mean ε₁ rises through zero and ε₂, with the free electrons' part, is 4.1. With such a loss a zero counts only if its width is under a fifth of its energy, and this one's width is 0.11 eV, which depends on the assumed damping. By axis, the lowest plasmons are: 0.70 eV across c and 0.74 eV along c.", "Up to 8 eV, the mean ε₂ of the transitions between bands has a local peak of 38 at 2.7 eV. It is already over 1 at 0.3 eV, the lowest energy that is looked at, so no onset is given. But it falls under 1 higher up. Counting only energies below 5 eV, it stays there longest from 0.39 eV, and that stretch ends at 0.74 eV. It stays under 1 from the plasmon up to 0.74 eV, which is a clear window of 0.03 eV, less than the transitions are smeared by.", "At 633 nm, depending on the polarisation, it reflects 49% across c and 46% along c, a contrast of 3 points.", "Between 0.5 and 5 eV, a small sphere of it in water absorbs with its most prominent peak at 0.67 eV, where its cross-section for each volume is 14 μm² per μm³ and ε is −2.3 + 4.4i for the polarisation that absorbs most. By 5 eV that cross-section has risen further, to 60. The sphere's plasmon needs ε₁ near −3.5 and a small ε₂.", "From 5.02 eV to 5.37 eV, ε₁ is negative for one polarisation and positive for another, and that is the widest of several such stretches. But to count as hyperbolic it has to be larger in size than ε₂ in both, and no such range is 0.05 eV wide. Within that stretch it comes nearest at 5.04 eV, where ε is −0.31 + 8.0i across c and 0.25 + 6.6i along c."]}, "run_times": {"this_property": ["r²SCAN single point with independent-particle optics (5 atoms, 588 k-points, 294-point k-mesh for the optics, 79 bands, k·p interpolation between the k-points): 38 s on 4 vCPUs (Intel Xeon)."]}}